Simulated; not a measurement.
{"material": "amorphous SiO₂/largely crystalline HfO₂ with an oxide layer of 50% Hg and 50% Sc", "family": "dipole layers between amorphous silica and largely crystalline hafnia", "design": {"dopant": "Sc", "codopant": "Hg", "share": 50}, "added_cations_1e14_per_cm2": {"Hg": 3.63, "Sc": 3.63}, "method": "Learned potentials made this structure. NEP89 quenched the two films, and PET-MAD relaxed them, and then, with every mass set to 25 u, melted the middle of the stack at 5000 K, held it at 3200 K for 4.5 ps, cooled it to 1400 K in 9 ps and then to 100 K, and relaxed it. r²SCAN at 500 eV (PAW, Γ point, dipole correction) then relaxed it for up to 12 steps, towards 0.12 eV/Å. Atoms tagged 0 stayed where the potentials put them, and those tagged 2 moved as one body. The undoped stacks' and crystalline oxides' values were calculated beforehand in the DFT code, with the same PAW files. A threshold shift is the vacuum step of a blank, which is the same stack with a layer of HfO₂, less this stack's.", "check_against_measurements": "This method missed its check: for six elements, differences between mean shifts were 0.32 V off, where 0.25 was allowed and predicting no change gives 0.44. That supports a large change's direction, and not its size. The other quantities are unchecked. No measured shift was compared for Hg. Measured with Sc alone, in other stacks: −0.05 V for a whole film of its oxide, with fixed charge taken out (Adachi et al., ECS Transactions 11(4), 157, 2007).", "limits": "There is no silicon channel, gate metal or fixed charge, and the layer was put at the interface by hand. The potentials have no explicit long-range electrostatics. PET-MAD's energies favour large dipoles more than r²SCAN's do, so it probably exaggerates differences between layers. The slab's free faces can set its gap. The melt's height is fixed by an assumed volume for each oxide, which the added thickness mostly repeats.", "note": "This is one small glass. Its step scatters from glass to glass by 0.6 to 1.2 V, depending on the layer, so only the mean of many is a prediction. A state's shares are as the DFT code divides it among the atoms, and another division would give other shares.", "zero_of_the_shifts": "The blank only adds HfO₂ to HfO₂, which should shift nothing, yet its vacuum step lies 0.26 ± 0.05 V from that of the stack with no layer, for an unknown cause. So the zero of these shifts is unsure by about that much, and those from the blank were mostly more negative than the measured ones.", "left_out_of_the_mean_because": "the gap was under 0.2 eV", "r2SCAN": {"vacuum_step_hafnia_less_silica_eV": -2.114, "slab_gap_eV": 0.136, "highest_filled_state_shares": {"O": 0.9, "Si": 0.07, "Hf": 0.0, "Hg": 0.03, "Sc": 0.0}, "lowest_empty_state_shares": {"O": 0.52, "Si": 0.02, "Hf": 0.02, "Hg": 0.42, "Sc": 0.02}, "threshold_shift_V": 0.848, "largest_force_left_eV_per_angstrom": 2.428, "dopants": {"Hg": {"effective_coordination_number": 2.81, "oxygen_bond_angstrom": 2.161, "share_of_its_oxygens_on_Si": 0.54, "share_of_its_oxygens_on_Hf": 0.54}, "Sc": {"effective_coordination_number": 4.41, "oxygen_bond_angstrom": 2.032, "share_of_its_oxygens_on_Si": 0.5, "share_of_its_oxygens_on_Hf": 0.5}}, "Si_O_Si_bridges": 42, "oxygens_on_one_Si": 12, "O_O_bonds": 0}, "structure_from_the_learned_potentials": {"cell_angstrom": [10.5, 10.5, 29.0], "elements": "O O Si O O O O O O Si Si O Si Si Si O O O Si O O O Si O O O Si Si O O Si O O O Si O Si O O Si O O O O O Si O Si O Si Si O O Si Si Si O O O O O Si O O O O Si Si O O O O Hf O O Hf Hf O O Hf O O O Hf O O O O O O O O O Hf O O O Hf Hf O O Hf O Hf O O Hf O Hf O Hf O O O Hf O Hf Hf O O O O O Hf Hf O Hf Hf Hf Hf O O O O O O Hf O O O O Hf O O Hg O O Sc O O Hg O O O O Sc Sc Sc O Hg O Hg", "tags": "011110111000001011111011111000010110111000100010011000110110111011010101211221211111222112112222112221111222212121111222221121121111112211222222111111111111111111", "positions_angstrom": [[4.499, 5.243, 8.149], [1.825, 2.429, 9.864], [2.834, 2.84, 11.062], [6.682, 8.959, 13.675], [6.249, 5.654, 12.37], [5.368, 9.921, 7.979], [8.508, 4.953, 11.32], [9.169, 9.242, 9.981], [0.143, 7.403, 8.537], [0.792, 3.009, 8.8], [7.914, 2.068, 6.526], [8.447, 5.785, 8.659], [2.76, 0.124, 5.785], [0.438, 2.083, 6.015], [9.314, 5.003, 9.906], [2.792, 8.955, 5.372], [8.589, 0.126, 15.311], [8.971, 9.056, 7.25], [1.046, 6.892, 9.774], [2.563, 2.975, 16.016], [0.775, 9.799, 8.648], [0.823, 3.657, 5.63], [4.768, 6.273, 12.297], [6.142, 0.975, 9.971], [4.26, 10.246, 13.515], [4.523, 7.757, 12.913], [9.579, 10.249, 11.194], [3.788, 9.513, 8.173], [1.086, 4.467, 8.081], [6.609, 2.054, 5.52], [2.963, 7.455, 6.203], [3.782, 5.395, 13.284], [4.731, 3.863, 5.895], [3.782, 1.597, 11.534], [3.81, 5.425, 9.604], [4.02, 1.155, 5.367], [7.353, 10.336, 16.329], [1.411, 8.172, 10.702], [5.902, 6.202, 15.388], [8.201, 5.135, 7.202], [9.337, 1.757, 5.772], [6.716, 5.608, 6.633], [8.538, 1.07, 11.169], [8.079, 3.522, 7.23], [2.84, 0.066, 7.404], [6.01, 0.874, 8.395], [3.747, 3.992, 10.374], [5.057, 2.26, 6.053], [9.622, 5.495, 6.432], [6.985, 1.567, 11.202], [4.619, 1.193, 12.872], [3.342, 8.028, 7.68], [1.396, 0.926, 5.325], [5.08, 5.308, 6.62], [1.591, 9.673, 10.044], [7.236, 4.4, 12.154], [7.493, 1.018, 7.716], [0.692, 0.147, 11.037], [4.527, 6.381, 10.701], [1.676, 6.366, 6.219], [2.396, 6.13, 9.4], [5.125, 8.911, 13.922], [9.863, 3.482, 9.538], [4.261, 6.503, 5.822], [3.2, 9.765, 9.714], [6.217, 1.096, 12.552], [0.707, 5.04, 6.569], [9.907, 8.896, 8.496], [0.707, 1.94, 7.597], [7.809, 0.083, 17.888], [5.08, 1.998, 7.666], [6.775, 3.174, 11.189], [9.08, 4.665, 22.136], [1.907, 7.342, 19.389], [7.015, 7.88, 18.684], [3.828, 2.078, 23.242], [7.328, 2.079, 23.244], [3.401, 10.321, 17.726], [5.577, 6.027, 23.616], [0.041, 6.178, 15.981], [2.178, 10.031, 20.011], [6.747, 5.455, 17.755], [7.49, 2.75, 18.653], [5.862, 7.431, 16.891], [0.324, 8.801, 21.86], [9.081, 3.223, 23.666], [3.828, 8.801, 21.857], [1.229, 5.143, 14.633], [7.468, 8.676, 16.334], [3.832, 6.079, 21.658], [5.477, 2.235, 19.901], [9.854, 7.085, 17.729], [7.322, 8.8, 21.858], [9.072, 9.913, 22.143], [7.326, 6.081, 21.658], [9.073, 0.779, 23.616], [1.991, 4.872, 20.031], [0.241, 6.082, 19.428], [5.576, 9.917, 22.146], [7.332, 3.55, 21.85], [2.077, 3.22, 23.659], [8.926, 8.76, 18.476], [0.335, 2.099, 18.049], [2.118, 3.363, 17.964], [9.085, 4.905, 19.929], [0.328, 6.081, 21.656], [5.58, 4.667, 22.135], [5.576, 0.782, 23.622], [0.325, 7.324, 23.246], [9.165, 7.509, 20.02], [3.826, 7.325, 23.246], [5.59, 10.202, 19.975], [9.072, 8.469, 23.67], [5.59, 5.176, 20.006], [5.608, 3.668, 18.362], [0.367, 9.624, 18.149], [7.484, 6.151, 19.561], [0.326, 2.078, 23.24], [2.076, 6.025, 23.612], [3.83, 3.549, 21.848], [2.076, 0.778, 23.613], [0.324, 0.83, 21.657], [3.76, 4.737, 18.118], [7.118, 1.014, 19.616], [7.322, 7.325, 23.247], [0.799, 4.944, 17.736], [0.56, 0.705, 19.477], [2.076, 9.912, 22.141], [2.28, 8.727, 17.93], [3.594, 6.11, 19.517], [9.423, 9.683, 12.683], [4.166, 7.513, 18.113], [9.078, 10.39, 19.994], [5.808, 3.294, 16.348], [3.834, 0.83, 21.659], [2.076, 8.468, 23.669], [3.865, 0.863, 19.464], [2.18, 2.056, 19.621], [7.323, 0.831, 21.66], [0.328, 3.55, 21.846], [5.573, 8.472, 23.675], [2.08, 4.664, 22.135], [9.076, 6.027, 23.614], [5.579, 3.225, 23.661], [3.084, 6.888, 14.834], [5.955, 0.499, 16.031], [1.721, 7.6, 16.324], [8.539, 8.811, 14.198], [4.26, 2.304, 14.008], [0.088, 5.82, 10.501], [9.295, 1.607, 13.9], [2.023, 3.31, 12.374], [9.557, 7.245, 14.731], [9.0, 4.783, 15.954], [4.697, 8.522, 15.467], [7.02, 4.644, 15.476], [4.454, 1.791, 16.026], [2.76, 3.828, 14.139], [7.565, 3.9, 13.645], [10.265, 3.925, 13.394], [4.075, 2.269, 17.949], [9.18, 3.266, 17.394]]}, "structure_after_r2SCAN": {"cell_angstrom": [10.5, 10.5, 29.0], "elements": "O O Si O O O O O O Si Si O Si Si Si O O O Si O O O Si O O O Si Si O O Si O O O Si O Si O O Si O O O O O Si O Si O Si Si O O Si Si Si O O O O O Si O O O O Si Si O O O O Hf O O Hf Hf O O Hf O O O Hf O O O O O O O O O Hf O O O Hf Hf O O Hf O Hf O O Hf O Hf O Hf O O O Hf O Hf Hf O O O O O Hf Hf O Hf Hf Hf Hf O O O O O O Hf O O O O Hf O O Hg O O Sc O O Hg O O O O Sc Sc Sc O Hg O Hg", "tags": "011110111000001011111011111000010110111000100010011000110110111011010101211221211111222112112222112221111222212121111222221121121111112211222222111111111111111111", "positions_angstrom": [[4.499, 5.243, 8.149], [1.842, 2.425, 9.84], [2.884, 2.752, 11.035], [6.907, 8.952, 13.554], [6.391, 5.411, 12.644], [5.368, 9.921, 7.979], [8.56, 5.127, 11.275], [9.288, 9.061, 10.167], [0.215, 7.254, 8.607], [0.792, 3.009, 8.8], [7.914, 2.068, 6.526], [8.447, 5.785, 8.659], [2.76, 0.124, 5.785], [0.438, 2.083, 6.015], [9.343, 5.038, 9.83], [2.792, 8.955, 5.372], [8.768, 0.2, 15.229], [8.8, 8.819, 7.471], [1.205, 6.877, 9.806], [2.767, 2.926, 16.004], [0.755, 9.662, 8.638], [0.823, 3.657, 5.63], [4.954, 6.125, 12.393], [6.144, 0.972, 9.976], [4.444, 10.136, 13.379], [4.771, 7.624, 12.946], [9.666, 10.219, 11.23], [3.788, 9.513, 8.173], [1.086, 4.467, 8.081], [6.609, 2.054, 5.52], [2.963, 7.455, 6.203], [3.893, 5.29, 13.326], [4.731, 3.863, 5.895], [3.812, 1.493, 11.506], [3.967, 5.317, 9.666], [4.02, 1.155, 5.367], [7.584, 10.297, 16.313], [1.502, 8.154, 10.737], [5.955, 6.223, 15.39], [8.201, 5.135, 7.202], [9.337, 1.757, 5.772], [6.716, 5.608, 6.633], [8.607, 0.997, 11.085], [8.079, 3.522, 7.23], [2.84, 0.066, 7.404], [6.01, 0.874, 8.395], [3.867, 3.857, 10.363], [5.057, 2.26, 6.053], [9.622, 5.495, 6.432], [7.094, 1.54, 11.131], [4.71, 1.113, 12.798], [3.342, 8.028, 7.68], [1.396, 0.926, 5.325], [5.08, 5.308, 6.62], [1.607, 9.652, 10.014], [7.435, 4.32, 12.114], [7.493, 1.018, 7.716], [0.761, 0.161, 10.982], [4.796, 6.148, 10.784], [1.676, 6.366, 6.219], [2.549, 6.05, 9.606], [5.355, 8.857, 13.857], [9.884, 3.512, 9.563], [4.261, 6.503, 5.822], [3.215, 9.758, 9.709], [6.323, 1.154, 12.523], [0.707, 5.04, 6.569], [9.863, 8.751, 8.578], [0.707, 1.94, 7.597], [8.09, 0.044, 17.834], [5.08, 1.998, 7.666], [6.975, 3.163, 11.111], [9.411, 4.674, 22.044], [2.22, 7.348, 19.301], [7.339, 7.878, 18.616], [4.16, 2.087, 23.149], [7.66, 2.088, 23.151], [3.719, 10.403, 17.592], [5.909, 6.036, 23.524], [0.288, 6.193, 15.962], [2.522, 10.025, 19.886], [6.995, 5.493, 17.628], [7.788, 2.753, 18.477], [6.126, 7.479, 16.874], [0.656, 8.81, 21.768], [9.412, 3.231, 23.573], [4.159, 8.809, 21.765], [1.337, 5.032, 14.595], [7.77, 8.669, 16.229], [4.164, 6.088, 21.566], [5.796, 2.267, 19.827], [10.107, 7.098, 17.675], [7.654, 8.808, 21.766], [9.404, 9.922, 22.051], [7.658, 6.089, 21.566], [9.405, 0.788, 23.523], [2.312, 4.881, 19.935], [0.555, 6.111, 19.362], [5.907, 9.926, 22.054], [7.664, 3.559, 21.757], [2.409, 3.229, 23.567], [9.242, 8.768, 18.463], [0.547, 2.158, 18.069], [2.426, 3.41, 17.948], [9.415, 4.902, 19.825], [0.66, 6.09, 21.564], [5.912, 4.676, 22.042], [5.908, 0.791, 23.53], [0.656, 7.333, 23.154], [9.494, 7.516, 19.983], [4.158, 7.334, 23.154], [5.913, 10.23, 19.863], [9.404, 8.477, 23.578], [5.92, 5.168, 19.902], [5.929, 3.669, 18.26], [0.676, 9.642, 18.066], [7.808, 6.133, 19.462], [0.658, 2.086, 23.148], [2.407, 6.034, 23.52], [4.162, 3.558, 21.756], [2.408, 0.787, 23.521], [0.656, 0.839, 21.564], [4.051, 4.79, 18.005], [7.432, 1.055, 19.537], [7.654, 7.333, 23.155], [1.084, 4.968, 17.654], [0.872, 0.703, 19.415], [2.407, 9.921, 22.049], [2.596, 8.782, 17.911], [3.917, 6.122, 19.432], [9.603, 9.842, 12.759], [4.479, 7.596, 18.095], [9.409, 10.413, 19.91], [6.05, 3.287, 16.205], [4.166, 0.839, 21.566], [2.408, 8.477, 23.576], [4.197, 0.89, 19.388], [2.482, 2.057, 19.536], [7.655, 0.839, 21.567], [0.66, 3.559, 21.754], [5.905, 8.48, 23.583], [2.412, 4.673, 22.042], [9.408, 6.036, 23.522], [5.91, 3.233, 23.569], [3.508, 6.657, 15.085], [6.234, 0.523, 15.973], [2.034, 7.566, 16.321], [8.773, 8.821, 14.097], [4.374, 2.177, 13.979], [0.184, 5.776, 10.519], [8.521, 1.813, 14.167], [2.086, 3.26, 12.341], [9.857, 7.314, 14.705], [9.172, 4.861, 15.923], [4.994, 8.579, 15.434], [7.147, 4.716, 15.446], [4.609, 1.692, 16.017], [2.878, 3.682, 14.124], [8.003, 3.764, 13.501], [10.81, 5.155, 12.804], [4.377, 2.318, 17.894], [9.61, 3.295, 17.126]]}, "run_times": ["melt and quench of 2 cells with the learned potential PET-MAD, 64 runs (162 atoms): 2,800 to 8,957 s each on 4 vCPUs (AMD EPYC, Intel Xeon).", "r²SCAN relaxation, 122 runs (162 atoms): 133 to 1,452 s each on 16 vCPUs (AMD EPYC, Intel Xeon).", "HSE06 single point, 2 runs (162 atoms): 422 to 810 s each on 16 vCPUs (AMD EPYC, Intel Xeon)."]}